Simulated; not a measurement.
{"formula": "CoZrF6", "space_group": "R-3m", "property": "Bader charges", "method": {"name": "r²SCAN+U (U = 2.3 eV on Co), with Bader's analysis of the density", "program": "our DFT code", "known_error": "In our tests on over 100 crystals, our DFT code's and VASP's mean charges of an element differed by 0.01 e in the median, and by about 0.3 e at most, in perchlorates, where our DFT code's match a calculation with all the electrons."}, "notes": ["A Bader charge is not an oxidation state: in a salt it's usually smaller, and in an alloy it also counts how the atoms share the space.", "Our own script averages the atoms' charges, and gives any maximum of the density on a bond between two like atoms of a non-metal or metalloid to those atoms.", "The remaining notes are on the crystal's structure and ground state.", "In our tests on five chlorides and bromides, the gap in r²SCAN with a U was up to 1.5 eV too narrow. We have tested no fluoride, whose gap may be several eV too narrow.", "r²SCAN+U can choose the wrong magnetic order, or give one to a crystal that really has none.", "With a U, an order of the d orbitals can distort a crystal far more than it really does."], "structure": {"cell": {"a": 5.749, "c": 13.852}, "sites": [["Co", "3a", 0, 0, 0], ["Zr", "3b", 0, 0, 0.5], ["F", "18h", 0.165, 0.835, 0.5838]], "relaxed_in": "r²SCAN+U (U = 2.3 eV on Co)", "starting_structure": "a measured one from the Crystallography Open Database"}, "values": {"mean_charges_e": {"Co": 1.61, "Zr": 2.91, "F": -0.75}, "mean_basin_volumes_Å3": {"Co": 9.2, "Zr": 9.9, "F": 16.4}}, "ground_state": {"method": "r²SCAN+U", "program": "our DFT code", "energy_above_hull_meV_per_atom": 23, "magnetic_order": "antiferromagnetic"}, "notes_on_the_results": {"notes": ["The basins leave out 11% of the cell, where the density is under 0.001 electrons per bohr³.", "The remaining notes are on the crystal's structure and ground state.", "The crystal's relaxation began in space group Fm-3m with 8 atoms in the primitive cell, and didn't keep that symmetry."]}, "run_times": {"this_property": ["Our DFT code, r²SCAN+U single point with Bader charges (16 atoms, 200 k-points, spin-polarised): 29 s on 16 vCPUs (AMD EPYC)."]}}